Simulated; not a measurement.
{"formula": "Mn2CoSi", "space_group": "I4/mmm", "property": "Bader charges", "method": {"name": "r²SCAN, with Bader's analysis of the density", "program": "our DFT code", "known_error": "In our tests on over 100 crystals, our DFT code's and VASP's mean charges of an element differed by 0.01 e in the median, and by about 0.3 e at most, in perchlorates, where our DFT code's match a calculation with all the electrons."}, "notes": ["Sites are numbered by element in the order of the structure's list, and are given only where an element's atoms differ by 0.05 e or more.", "A Bader charge is not an oxidation state: in a salt it's usually smaller, and in an alloy it also counts how the atoms share the space.", "Our own script averages the atoms' charges, and gives any maximum of the density on a bond between two like atoms of a non-metal or metalloid to those atoms.", "Electrons between the atoms, as in an electride, count as an atom's unless the density has a maximum there.", "The remaining notes are on the crystal's structure and ground state.", "r²SCAN puts the magnetic metals Cr, Fe and Co too low in energy beside many of their compounds, so one that has been made can seem unstable, most of all where that element is among its competing phases.", "r²SCAN can give a metal moments that are too large, or that the real one lacks, and can choose the wrong order.", "r²SCAN's large moments on Mn made several metals' volumes over 5% too large in our tests."], "values": {"mean_charges_e": {"Mn": 0.28, "Co": -0.39, "Si": -0.17}, "charges_of_unlike_sites_e": {"Mn1": 0.04, "Mn2": 0.51}, "mean_basin_volumes_Å3": {"Mn": 10.8, "Co": 11.3, "Si": 12.8}}, "structure": {"cell": {"a": 3.95, "c": 11.72}, "sites": [["Mn", "4c", 0, 0.5, 0], ["Mn", "4e", 0, 0, 0.1283], ["Co", "4d", 0, 0.5, 0.25], ["Si", "4e", 0, 0, 0.3657]], "relaxed_in": "r²SCAN", "starting_structure": "a calculated one from the Alexandria database"}, "ground_state": {"method": "r²SCAN", "program": "our DFT code", "energy_above_hull_meV_per_atom": 52, "magnetic_order": "ferrimagnetic"}, "run_times": {"this_property": ["Our DFT code, r²SCAN single point with Bader charges (8 atoms, 972 k-points, spin-polarised): 54 s on 4 vCPUs (AMD EPYC)."]}}